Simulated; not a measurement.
{"formula": "AgCuIn2Te4", "space_group": "I-4", "property": "Seebeck coefficient against doping and temperature", "of": {"carriers": "electrons"}, "method": {"name": "Boltzmann equation at a constant relaxation time, on HSE06's bands with spin–orbit coupling, as our own script fitted them to its levels and r²SCAN's", "program": "The DFT code and BoltzTraP2 26.3.1", "known_error": "In our tests on 16 doped crystals with gaps under 1 eV in r²SCAN, it missed 66 measured coefficients by 20 μV/K in the median, and nine in ten by under 70."}, "notes": ["BoltzTraP2 interpolated the bands from 173 k-points that symmetry leaves distinct, and misses further points near the edges by about 1 meV.", "Each mass is that of one parabolic band with as many electrons and the same conductivity or Seebeck coefficient. Those are of the electrons alone, and count the undoped crystal's own among them.", "The values without an axis are for grains of all orientations side by side.", "While one sign of carrier conducts, the coefficient depends on how the relaxation time changes with energy, and not on its length. The second set of values has scattering in proportion to the density of states, which in doped crystals missed measurements by more, nearly always falling short, and sometimes had the wrong sign.", "Doping only moves the Fermi level in the static crystal's bands, which is crude at 10²¹ per cm³. Phonon drag and polarons are left out, and whether the crystal can be so doped or so heated isn't calculated.", "The remaining notes are on the crystal's structure and ground state.", "The ground state's two gaps alone don't show whether spin–orbit coupling has inverted the bands.", "r²SCAN+rVV10 puts Cu's and Ag's filled d levels too high, so such a compound's gap is typically 0.6 to 1.1 eV too narrow, and can close.", "With spin–orbit coupling a gap in r²SCAN+rVV10 is usually too narrow, unless the bands are inverted, so it needn't be nearer the real one than the gap without."], "caution": "Some of these results are doubtful; see the notes after them.", "structure": {"cell": {"a": 6.316, "c": 12.662}, "sites": [["Ag", "2a", 0, 0, 0], ["Cu", "2c", 0, 0.5, 0.25], ["In", "2b", 0, 0, 0.5], ["In", "2d", 0, 0.5, 0.75], ["Te", "8g", 0.2304, 0.2637, 0.1308]], "relaxed_in": "r²SCAN+rVV10", "starting_structure": "a calculated one from the Materials Project"}, "values": {"net_doping_per_cm3": [1e+18, 1e+19, 1e+20, 1e+21], "seebeck_coefficient_microvolt_per_K": {"300 K": [-179, -59, -42, null], "600 K": [-272, -116, -78, null], "900 K": [-338, -178, -115, null]}, "seebeck_coefficient_with_scattering_by_density_of_states_microvolt_per_K": {"300 K": [-126, -20, 41, null], "600 K": [-204, -51, 46, null], "900 K": [-259, -87, 32, null]}, "seebeck_coefficient_by_axis_microvolt_per_K": {"a": {"300 K": [-179, -59, -46, null], "600 K": [-272, -116, -85, null], "900 K": [-340, -181, -125, null]}, "c": {"300 K": [-180, -58, -35, null], "600 K": [-271, -114, -60, null], "900 K": [-332, -169, -88, null]}}, "conductivity_over_relaxation_time_1e18_per_ohm_m_s": {"300 K": [0.31, 2.4, 12, null], "600 K": [0.27, 2.2, 11, null], "900 K": [0.22, 1.9, 10, null]}, "conductivity_over_relaxation_time_by_axis_1e18_per_ohm_m_s": {"a": {"300 K": [0.32, 2.5, 13, null], "600 K": [0.28, 2.3, 12, null], "900 K": [0.23, 2.0, 11, null]}, "c": {"300 K": [0.28, 2.2, 10, null], "600 K": [0.24, 2.0, 9.4, null], "900 K": [0.2, 1.7, 8.2, null]}}, "undoped_seebeck_coefficient_microvolt_per_K": {"600 K": -413, "900 K": -264}, "undoped_seebeck_coefficient_with_scattering_by_density_of_states_microvolt_per_K": {"600 K": -623, "900 K": -412}, "undoped_seebeck_coefficient_by_axis_microvolt_per_K": {"a": {"600 K": -422, "900 K": -274}, "c": {"600 K": -393, "900 K": -241}}, "undoped_conductivity_over_relaxation_time_1e18_per_ohm_m_s": {"600 K": 0.002, "900 K": 0.04}, "undoped_conductivity_over_relaxation_time_by_axis_1e18_per_ohm_m_s": {"a": {"600 K": 0.0021, "900 K": 0.041}, "c": {"600 K": 0.0019, "900 K": 0.037}}, "undoped_carriers_of_each_sign_per_cm3": {"600 K": 6000000000000000.0, "900 K": 1.4e+17}, "fermi_level_above_the_conduction_band_bottom_eV": {"300 K": [0.03, 0.17, 0.48, null], "600 K": [-0.02, 0.15, 0.45, null], "900 K": [-0.1, 0.11, 0.41, null]}, "conductivity_mass_in_electron_masses": {"300 K": [0.091, 0.12, 0.24, null], "600 K": [0.11, 0.13, 0.25, null], "900 K": [0.13, 0.15, 0.27, null]}, "seebeck_mass_in_electron_masses": {"300 K": [0.08, 0.092, 0.31, null], "600 K": [0.088, 0.1, 0.29, null], "900 K": [0.1, 0.12, 0.31, null]}, "highest_power_factor_over_relaxation_time_1e10_W_per_m_K2_s": {"300 K": 2.4, "600 K": 8.7, "900 K": 19}, "doping_at_that_power_factor_per_cm3": {"300 K": 1e+20, "600 K": 1e+20, "900 K": 2e+20}, "seebeck_coefficient_at_that_power_factor_microvolt_per_K": {"300 K": -43, "600 K": -77, "900 K": -108}, "with_a_coefficient_of_at_least_100_microvolt_per_K": {"highest_power_factor_over_relaxation_time_1e10_W_per_m_K2_s": {"300 K": 1.0, "600 K": 2.9}, "doping_at_that_power_factor_per_cm3": {"300 K": 2e+18, "600 K": 9e+18}, "seebeck_coefficient_at_that_power_factor_microvolt_per_K": {"300 K": -135, "600 K": -123}}, "gap_of_these_bands_eV": 0.75}, "ground_state": {"method": "r²SCAN+rVV10", "program": "dft", "energy_above_hull_meV_per_atom": 3, "magnetic_order": "none"}, "notes_on_the_results": {"notes": ["The bands are r²SCAN's, corrected by a fit to HSE06's own levels at 35 k-points. Near the edges the fit misses a point that is left out of it by about 3 meV, on average.", "The bands have a gap of 0.75 eV, against a gap of 0.30 eV in r²SCAN with spin–orbit coupling. HSE06 was made self-consistent on a thin k-mesh, which can widen a narrow gap by about 0.05 eV.", "Within 0.3 eV of their bottom, the conduction bands have minima at Γ (one valley).", "The undoped values hang on the gap, and the coefficient above all on the assumption that electrons and holes have the same relaxation time. At 600 K they hold only for a perfect crystal, since a real one's defects can outnumber so few carriers. At 300 K the gap is too wide for the sums to give them.", "A null Seebeck coefficient at one doping is where the Fermi level would lie over 0.5 eV beyond the gap, which wasn't calculated.", "The highest power factor is sought among the dopings of 10¹⁷ to 10²¹ per cm³ that give the coefficient the carriers' own sign, and leave the Fermi level within 0.5 eV of the gap. At 300, 600 and 900 K it is still rising at one of those limits. At 300 and 600 K its coefficient is under 100 μV/K in size, so the carriers' own conduction of heat would leave a poor thermoelectric."]}, "run_times": {"this_property": ["r²SCAN single point, 2 runs (8 atoms): 9 s (36 k-points) and 17 s (144 k-points) on 4 vCPUs (AMD EPYC).", "r²SCAN single point with band energies, 2 runs (8 atoms, 5×5×5 k-mesh): 14 s (bands at 3 k-points) and 32 s (bands at 80 k-points) on 4 vCPUs (AMD EPYC).", "r²SCAN+SOC single point with band energies, 6 runs (8 atoms, 75 k-points): from 12 s (bands at 7 k-points) to 60 s (bands at 80 k-points) on 16 vCPUs (AMD EPYC), summing to 3.1 min.", "Gaussian-process model of a hybrid's correction to the bands, 3 runs: 1 to 2 s each on 4 vCPUs (AMD EPYC), summing to 4 s.", "HSE06+SOC single point with band energies, 2 runs (8 atoms, 16 k-points, light settings): 4.1 min (bands at 12 k-points) and 4.9 min (bands at 18 k-points) on 16 vCPUs (AMD EPYC).", "BoltzTraP2, band interpolation and Boltzmann transport (8 atoms, 10 bands, 173 irreducible k-points): 9 s on 4 vCPUs (AMD EPYC).", "BoltzTraP2, band interpolation and search for valleys (8 atoms, 10 bands, 173 irreducible k-points): 7 s on 4 vCPUs (AMD EPYC).", "Together these used 3.3 vCPU-hours."]}}